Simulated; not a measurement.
{"property": "migration barrier of a dopant or an impurity", "host": "Ag", "host_structure": "fcc", "guest": "Pt", "defect": "Pt on a site of Ag, paired with a vacancy of Ag", "definition": "The highest point of the lowest path that was found on which the guest can travel without end in at least one direction, counted from the defect's lowest form (a form is a relaxed local minimum). As for diffusion in equilibrium, the path needn't pass through that form, though a guest that starts there has to get out of it first. Only paths on which the vacancy stays within 4.2 Å of the guest's site count, so the path has any way that the vacancy needs round the guest as well as their exchange. It leaves out the energy to form the vacancy.", "method": "Plane-wave PAW DFT in our DFT code, on the host's r²SCAN lattice, with the supercell fixed and all atoms free. Forms were relaxed from many starts and joined by climbing-image elastic bands, in r²SCAN at 420 eV, in 108 sites with 2×2×2 k-points. In all it took 7 relaxations and 7 bands in r²SCAN. r²SCAN's barrier is from single points on the deciding structures, at 520 eV with 4×4×4 k-points. It has no spin polarisation. There is no zero-point, thermal, spin–orbit or added dispersion term.", "known_errors": "r²SCAN missed 10 measured activation energies of solutes in Cu and Al by 0.23 eV on average (at worst 0.56 too low). No other host was checked. The search can miss a lower form or path. A second one, with other random starts and twice the effort, moved 3 of 97 barriers by over 0.1 eV. VASP, on the same structures, came within 0.02 eV of 18 r²SCAN barriers of closed-shell defects in hosts with a gap, on average, and 0.11 at worst.", "migration_barrier_eV": {"r2SCAN": 1.2}, "r2SCAN_barrier_is_for_travel": "in all three dimensions", "highest_hop_in_which_the_guest_moves": {"top_over_the_lowest_form_eV": {"r2SCAN": 1.2}, "top_over_its_own_lower_end_in_r2SCAN_as_relaxed_eV": 0.98}, "diffusion_by_thermal_vacancies": {"about": "The activation energy is the formation energy, less the binding (positive if they attract), plus the migration barrier, all in r²SCAN.", "r2SCAN_vacancy_formation_eV": 0.86, "r2SCAN_binding_of_the_lowest_pair_eV": 0.02, "r2SCAN_activation_energy_eV": 2.04}, "directions": {"about": "These are r²SCAN's as relaxed, and those by extent count from form A. Directions and planes are in the conventional cell, and stand for their equivalents, which together may span more dimensions than one path does. All but the lowest had a lighter search, and so are upper bounds.", "r2SCAN_barriers_by_extent_of_travel_eV": {"in all three dimensions": 1.08}}, "path": {"about": "Structures and energies here are r²SCAN's as relaxed, before the final single points, and energies count from form A. A letter stands for all of a form's copies by symmetry, and a hop may be taken either way. Up to five of the lowest forms are listed, with those on the path. Other atoms than those named may lie well off their sites.", "forms": {"A": {"r2SCAN_energy_eV": 0.0, "is": "Pt on a site of Ag, with a site of Ag empty 4.1 Å from its own. Nearest to the guest are 12 Ag at 2.87 to 2.89 Å."}, "B": {"r2SCAN_energy_eV": 0.1, "is": "Pt on a site of Ag, with a site of Ag empty 2.9 Å from its own. Nearest to the guest are 11 Ag at 2.85 to 2.88 Å."}}, "hops": [{"hop": 1, "between": ["B", "A"], "largest_moves": "Ag by 2.9 Å", "r2SCAN_energies_along_it_eV": [0.1, 0.22, 0.48, 0.67, 0.56, 0.4, 0.12, 0.0]}, {"hop": 2, "between": ["B", "B"], "largest_moves": "Pt by 3.0 Å", "r2SCAN_energies_along_it_eV": [0.1, 0.29, 0.86, 1.08, 0.93, 0.57, 0.21, 0.1], "is_the_highest": true}], "a_sequence_of_hops_that_repeats": [1, 2, 1], "at_the_highest_saddle": "Nearest to the guest are 4 Ag at 2.67 Å and 4 Ag at 3.03 Å."}, "r2SCAN_as_relaxed_by_sites_in_the_supercell_eV": {"108": 1.08}, "structures": {"about": "The cells are the host's r²SCAN ones. The atoms are those within 4.5 Å of the guest, in Å from it, as r²SCAN relaxed them. The saddle needn't lie beside the lowest form.", "space_group": "Fm-3m (225)", "conventional_cell_ang": [[4.104, 0.0, 0.0], [0.0, 4.104, 0.0], [0.0, 0.0, 4.104]], "supercell_ang": [[0.0, -12.311, 0.0], [-12.311, 0.0, 0.0], [0.0, 0.0, -12.311]], "lowest_form": ["Pt 0.00 0.00 0.00", "Ag -2.04 2.01 0.00", "Ag -2.05 0.00 -2.01", "Ag -2.05 -2.01 0.00", "Ag -2.05 0.00 2.01", "Ag 0.01 -2.03 2.03", "Ag 0.01 -2.03 -2.03", "Ag 0.01 2.03 -2.03", "Ag 0.01 2.03 2.03", "Ag 2.05 0.00 -2.03", "Ag 2.05 0.00 2.03", "Ag 2.05 2.03 0.00", "Ag 2.05 -2.03 0.00", "Ag 0.01 0.00 -4.11", "Ag 0.01 -4.11 0.00", "Ag 0.01 0.00 4.11", "Ag 0.01 4.11 0.00", "Ag 4.14 0.00 0.00"], "highest_saddle": ["Pt 0.00 0.00 0.00", "Ag 1.04 1.04 2.23", "Ag 1.04 1.04 -2.23", "Ag -1.04 -1.04 -2.23", "Ag -1.04 -1.04 2.23", "Ag 0.90 2.89 0.00", "Ag 2.89 0.90 0.00", "Ag -2.90 -0.90 0.00", "Ag -0.90 -2.90 0.00", "Ag -1.03 3.04 2.06", "Ag -1.03 3.04 -2.06", "Ag -3.04 1.03 2.06", "Ag -3.04 1.03 -2.06", "Ag 3.04 -1.03 2.06", "Ag 3.04 -1.03 -2.06", "Ag 1.03 -3.04 2.06", "Ag 1.03 -3.04 -2.06", "Ag -3.03 3.03 0.00", "Ag 3.03 -3.03 0.00", "Ag -1.05 1.04 4.18", "Ag -1.05 1.04 -4.18", "Ag 1.05 -1.05 4.18", "Ag 1.05 -1.05 -4.18"]}, "warnings_in_any_run_including_those_set_aside": {"cutoff_below_recommended": "The cutoff of 420 eV is below the recommended 500 eV."}, "run_times": ["a stretch of the search, which is many r²SCAN relaxations and elastic bands, in our DFT code (107 atoms): 4,260 s on 32 vCPUs (AMD EPYC).", "r²SCAN single point, at the higher cutoff and on the finer mesh, in our DFT code, 3 runs (107 atoms): 479 to 534 s each on 16 vCPUs (AMD EPYC).", "r²SCAN relaxation and single point of a cell without the pair, in our DFT code, 3 runs (107 to 108 atoms): 593 to 624 s each on 16 vCPUs (AMD EPYC)."]}